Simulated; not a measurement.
{"formula": "AgPbInF6", "space_group": "P4_2nm", "property": "effective masses", "method": {"name": "r²SCAN without spin–orbit coupling or phonons, as the bare bands' conductivity masses, averaged over each edge's carriers at 300 K", "program": "The DFT code and BoltzTraP2 26.3.1"}, "notes": ["A carrier's mass is the harmonic mean over directions.", "The distance to the next band is the least at one k-point, among the states within 0.1 eV of the edge.", "Spin–orbit coupling on its heavy atoms can change the masses markedly.", "Values are capped at 50 mₑ. A heavier mass is only rough, and the interpolation's noise can make it far too light.", "Coordinates of k are in the reciprocal axes of the conventional cell.", "The remaining notes are on the crystal's structure and ground state.", "r²SCAN puts Cu's and Ag's filled d levels too high, so such a compound's gap is typically 1 to 2 eV too narrow, and can close.", "With spin–orbit coupling a gap in r²SCAN is usually too narrow, so it needn't be nearer the real one than the gap without."], "caution": "Some of these results are doubtful; see the notes after them.", "values": {"electron_mass_mₑ": 1.1, "electron_masses_by_direction_mₑ": {"in the ab plane": 0.96, "along c": 1.9}, "electron_density_of_states_mass_mₑ": 1.1, "effective_density_of_conduction_states_at_300_K_per_cm3": 3e+19, "conduction_bottom_at": "Γ", "distance_to_the_next_conduction_band_eV": 0.16, "hole_mass_mₑ": 7.5, "hole_masses_by_direction_mₑ": {"in the ab plane": 5.1, "along c": "over 50"}, "hole_density_of_states_mass_mₑ": 21, "effective_density_of_valence_states_at_300_K_per_cm3": 2.4e+21, "valence_top_at": "near k = (0.25, 0.25, 0.5)", "distance_to_the_next_valence_band_eV": 0.0}, "structure": {"cell": {"a": 5.33, "c": 10.932}, "sites": [["Ag", "2a", 0, 0, 0], ["Pb", "2a", 0, 0, 0.3293], ["In", "2a", 0, 0, 0.6649], ["F", "4c", 0.1841, 0.1841, 0.5225], ["F", "4c", 0.1823, 0.1823, 0.8085], ["F", "4c", 0.2227, 0.2227, 0.1697]], "relaxed_in": "r²SCAN", "starting_structure": "a calculated one from the Alexandria database"}, "ground_state": {"method": "r²SCAN", "program": "dft", "energy_above_hull_meV_per_atom": 48, "magnetic_order": "none"}, "notes_on_the_results": {"notes": ["Holes, whose edge lies at a point near k = (0.25, 0.25, 0.5): 5.14 mₑ in the ab plane and 110 along c, with a harmonic mean of 7.54. Their density-of-states mass, with all bands and valleys, is 20.7 mₑ. At the edge's own wavevector, the next band lies 0.18 eV lower. Among the states within 0.1 eV of the edge, that vertical distance falls to zero."], "on_the_method": {"known_error": "We have no test on bands as narrow as its holes', whose masses depend strongly on the functional, and whose real carriers often hop as small polarons."}}, "run_times": {"this_property": ["r²SCAN single point with band energies, 2 runs (18 atoms, 36 k-points): 14 s (bands at 3 k-points) and 26 s (bands at 30 k-points) on 4 vCPUs (Intel Xeon).", "r²SCAN single point with band energies, 4 runs (18 atoms, 36 k-points): from 32 s (bands at 170 k-points) to 73 s (bands at 320 k-points) on 16 vCPUs (Intel Xeon), summing to 3.3 min.", "BoltzTraP2, band interpolation and Boltzmann transport (18 atoms, 6 bands, 398 irreducible k-points): 10 s on 4 vCPUs (AMD EPYC).", "Together these used 56 vCPU-minutes."]}}